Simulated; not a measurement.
{"material": "amorphous Ta₇₉Si₁₂La₉ oxide", "nominal_atomic_percent": {"La": 2.69, "O": 70.15, "Si": 3.58, "Ta": 23.58}, "how_its_cells_were_made": "The learned potential PET-MAD-S 1.6 cooled 6 melts of about 99 atoms (starting temperature 3800 to 4500 K) at 84 to 98 K/ps, with its pressure corrected to DFT's, to 45% of their starting temperature, and then to 300 K in a few ps. VASP, in r²SCAN+rVV10 without spin, then relaxed each glass's atoms and volume at 0 K. Springs kept the hot anions from pairing. So fast a quench leaves more disorder than a real glass has, and the composition may really crystallise or unmix.", "cell": "Number 1 of 6. One cell's values scatter about the glass's.", "atoms_in_the_cell": {"La": 3, "O": 70, "Si": 4, "Ta": 23}, "structure": {"method": "A learned potential's quench, last relaxed in r²SCAN+rVV10 by our DFT code.", "cubic_cell_side_angstrom": 11.159, "positions_angstrom": {"La": [[7.83, 9.61, 0.46], [2.16, 6.24, 2.22], [5.7, 1.25, 2.4]], "O": [[7.57, 6.31, 3.09], [1.43, 8.77, 7.25], [2.35, 2.27, 9.47], [10.1, 5.66, 10.0], [10.63, 11.1, 9.65], [9.34, 0.77, 5.49], [3.46, 4.24, 10.81], [1.56, 6.61, 5.99], [0.08, 7.73, 2.51], [2.46, 0.84, 4.98], [10.4, 9.64, 0.65], [3.94, 2.85, 3.76], [3.45, 8.8, 5.28], [1.66, 4.8, 8.79], [8.77, 3.62, 4.97], [8.97, 7.31, 1.26], [7.51, 11.12, 3.82], [11.05, 2.87, 10.04], [4.05, 6.97, 0.35], [3.49, 1.83, 0.61], [5.59, 10.45, 0.99], [6.25, 7.95, 1.07], [2.98, 7.38, 8.74], [10.26, 6.96, 4.96], [4.08, 9.42, 7.74], [1.65, 6.16, 10.9], [9.68, 2.63, 1.82], [1.51, 2.12, 2.53], [6.4, 3.54, 3.69], [1.54, 4.4, 3.59], [8.74, 8.74, 3.61], [2.2, 3.71, 6.15], [4.23, 9.08, 2.91], [5.89, 5.29, 1.44], [10.52, 10.82, 2.89], [4.14, 6.2, 6.62], [7.65, 6.8, 10.14], [1.42, 0.02, 0.9], [3.44, 0.33, 2.54], [0.03, 1.7, 7.42], [8.17, 2.57, 7.15], [2.3, 8.6, 1.34], [10.58, 9.61, 5.47], [10.09, 5.15, 3.03], [6.45, 2.82, 1.02], [7.98, 0.72, 1.05], [6.18, 7.81, 7.36], [6.43, 1.65, 5.49], [6.38, 5.36, 5.44], [6.78, 9.57, 9.44], [0.61, 4.33, 1.11], [7.89, 5.79, 7.79], [10.66, 4.17, 6.8], [9.22, 8.18, 7.29], [10.9, 6.52, 7.81], [4.19, 6.02, 3.45], [1.97, 11.11, 8.71], [0.94, 8.88, 9.96], [11.12, 2.61, 4.54], [7.88, 2.26, 9.78], [5.06, 10.93, 4.67], [5.09, 5.68, 9.04], [5.99, 3.76, 7.32], [9.46, 8.62, 9.73], [8.35, 4.56, 0.55], [5.04, 2.51, 9.63], [5.99, 0.56, 8.02], [3.71, 9.56, 10.54], [7.07, 10.19, 6.27], [1.56, 9.77, 3.61]], "Si": [[2.38, 1.11, 1.59], [3.61, 2.68, 10.38], [6.57, 0.07, 5.14], [10.67, 9.57, 10.21]], "Ta": [[9.41, 10.44, 4.23], [2.31, 2.73, 4.43], [3.05, 7.72, 6.69], [7.49, 6.19, 0.75], [9.49, 7.02, 3.16], [9.89, 2.44, 6.09], [8.16, 2.52, 0.52], [0.67, 1.35, 9.09], [3.46, 6.02, 10.08], [9.12, 6.88, 8.76], [1.1, 4.98, 7.0], [3.24, 10.41, 4.2], [2.56, 9.42, 9.13], [5.89, 5.36, 3.31], [6.02, 9.68, 7.84], [6.55, 2.25, 8.46], [10.98, 3.55, 2.77], [7.02, 3.47, 5.55], [5.96, 5.93, 7.37], [0.78, 9.51, 1.9], [4.56, 8.89, 1.12], [0.43, 4.7, 10.43], [10.88, 7.98, 6.41]]}}, "density": {"method": "The volume that VASP's r²SCAN+rVV10 gave after the learned potential's quench.", "known_error": "It was 4% from the measured density (root mean square) in 45 oxide glasses and dense films.", "g_per_cm3": 6.94}, "thermal_conductivity": {"method": "Calculated by the harmonic theory of Allen and Feldman, in r²SCAN+rVV10 without spin, by our plane-wave PAW DFT code. That relaxed the cell's atoms again at its volume, to 0.003 eV/Å, and found its force constants by perturbation theory, at 500 eV and Γ. They were interpolated to 4×4×4 wavevectors, with the long-ranged forces of the Born charges. A mode's diffusivity sums its couplings to the others by the heat flux, and we gave that sum's delta function a Gaussian's standard deviation of 1.1 meV, which is four spacings of the lower half of the modes. The modes have Bose–Einstein statistics, and the structure is frozen at every temperature. Anharmonicity, the long free paths of sound waves, any electrons' heat and a film's interfaces are left out.", "known_error": "It usually reads low, and it failed its check on films. For about 55 bulk oxide glasses at room temperature, it gave a median 0.8 of the measured value, and 0.65 to 1.1 for eight in ten. About a quarter of those were measured as diffusivities, which we multiplied by our own heat capacities. For 19 oxide and nitride films the median was 0.8 too, but that range was 0.5 to 1.6, and it predicted the changes between one laboratory's films no better than assuming none. In–Zn and In–Ga–Zn oxides read 0.45 to 0.75, and no oxide of Hf or Zr could be checked. Other temperatures are nearly unchecked, and the cold values can be much lower still, as Si₃N₄'s was at 100 K.", "at_300_k_w_per_m_k": 0.696, "along_x_y_and_z_at_300_k_w_per_m_k": [0.638, 0.754, 0.697], "by_temperature_w_per_m_k": {"100 K": 0.372, "150 K": 0.494, "200 K": 0.582, "250 K": 0.647, "300 K": 0.696, "400 K": 0.763, "500 K": 0.802, "600 K": 0.827}}, "dielectric_response": {"method": "Perturbation theory in r²SCAN+rVV10 by our DFT code, on a shifted 2×2×2 mesh, with the ions' part from the harmonic modes at Γ. One soft mode can dominate that part in a cell.", "known_error": "These weren't themselves checked against measurements. In 356 oxide cells both constants were a median 2% above those of a method in VASP, whose static constant erred by about 25% against measured oxides. That one was 1.6 to 1.8 times too high for five of nine films with much La or Zr, and only 0.4 to 0.6 of the four highest measured constants, those of Nb₂O₅, SrTa₂O₆, LaLuO₃ and a bismuth borate.", "electronic_dielectric_constant": 4.07, "static_dielectric_constant": 18.5, "mean_born_charges_e": {"La": 4.48, "O": -2.43, "Si": 3.87, "Ta": 6.13}}, "run_times": ["r²SCAN+rVV10 relaxation, perturbation theory with a field and Allen–Feldman sums in our DFT code (100 atoms): 614 s on 16 vCPUs (AMD EPYC)."]}